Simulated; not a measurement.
{"formula": "RbSb2", "space_group": "C2/m", "property": "point defect", "of": {"defect": "Sn on Sb's site", "site": ["Sb", "4i", 0.0968, 0, 0.6093]}, "method": {"name": "r²SCAN+rVV10 supercell at one k-point, searched from several starting structures in PBEsol, corrected for its size, and set against HSE06's band edges", "program": "VASP 6.6.1, with our DFT code for the band edges and the permittivity, and pydefect 0.10.1 for the correction", "known_error": "Twenty-four acceptors' levels were 0.26 eV from measured ones on average, and mostly too deep; formation energies were 0.5 eV off for Schottky and Frenkel pairs, nearly all in halides, and a like calculation of neutral oxygen vacancies was 0.8 eV off."}, "notes": ["The remaining notes are on the crystal's structure and ground state.", "Without spin–orbit coupling, a narrow gap in r²SCAN+rVV10 of a compound of Sb, Te, Hg or Tl can be too wide as well as too narrow."], "caution": "Some of these results are doubtful; see the notes after them.", "structure": {"cell": {"a": 13.911, "b": 4.166, "c": 8.592, "beta": 105.25}, "sites": [["Rb", "4i", 0.1637, 0, 0.1993], ["Sb", "4i", 0.0968, 0, 0.6093], ["Sb", "4i", 0.4331, 0, 0.1847]], "relaxed_in": "r²SCAN+rVV10", "starting_structure": "a calculated one from the Materials Project"}, "values": {"host_band_gap_eV": 0.88, "stable_charges": [0, -1], "transition_levels": [{"charges": "0/-1", "above_valence_band_eV": 0.12, "below_conduction_band_eV": 0.77, "kind": "probably a shallow acceptor"}], "formation_energy_with_fermi_level_at_valence_band_top_eV": {"0": 0.45, "-1": 0.56}, "formation_energy_with_fermi_level_in_mid_gap_eV": 0.12, "growth_for_these_energies": {"favours_the_defect": "most", "chemical_potentials_from_elements_at_0_K_eV": {"Sn": -0.12, "Sb": -0.03}, "in_equilibrium_with": ["solid RbSnSb (structure by analogy)"]}, "unpaired_electrons": {"0": 1, "-1": 0}}, "ground_state": {"method": "r²SCAN+rVV10", "program": "our DFT code", "energy_above_hull_meV_per_atom": 0, "magnetic_order": "none"}, "notes_on_the_results": {"notes": ["Charges from +1 to −1 were calculated, in a supercell of 48 atoms whose images lie 12.0 Å apart. There, at one mean-value k-point, away from Γ, VASP relaxed nine defect structures with PBEsol, and then, with r²SCAN+rVV10, the best at each charge that the defect held. A relaxation stops, often at its first step in the second functional, once it is predicted to gain under 4 meV more in the first or 8 meV in the second, and that gain is counted. One that runs out of steps may have up to 50 meV left. The size correction (after Kumagai and Oba) uses a static permittivity of 7.3 to 12.7 by axis. Of two sites it is on the one that is lowest at a charge of −1, by 0.52 eV in PBEsol. Its other charges were started only there, and on another site its levels may differ.", "Aligned by the mean electrostatic potential, HSE06's valence-band top lies 0.16 eV below r²SCAN+rVV10's, and its conduction-band bottom 0.13 eV above r²SCAN+rVV10's, whose gap is 0.59 eV with the supercell's settings. These values leave out spin–orbit coupling, which narrows the ground state's gap by 0.05 eV. Unless it is said below, a deep level stays put while those edges move, so its depth changes by that edge's shift.", "At a charge of 0 the hole has a wide orbital made of the band's own states, so that hole's energy is counted from the valence-band top, and moves with it from r²SCAN to HSE06.", "At a charge of −1, it has 3 Sb at 2.90 Å, where Sb had 3 Sb at 2.84 Å. At a charge of 0, with one unpaired electron, it has 3 Sb at 2.88 to 2.92 Å, where Sb had 3 Sb at 2.84 Å.", "With the Fermi level at the valence-band top, the formation energy is 0.61 eV at a charge of +1. By these runs that charge is never stable, and in a larger cell the defect may not keep it.", "With the Fermi level less than 0.32 eV below the conduction-band bottom its energy is below zero, so it would form until it had pushed the Fermi level back.", "The level (0/−1) is probably shallow, since nearly all of its depth is the correction for the cell's size. Only the nearest neighbours are listed, so longer bonds may be left out."]}, "run_times": {"this_property": ["Our DFT code, r²SCAN single point, 2 runs (6 atoms): 6 s (36 k-points) and 29 s (200 k-points) on 4 vCPUs.", "Our DFT code, r²SCAN single point with band energies (6 atoms, 120 k-points, bands at 168 k-points): 10 s on 16 vCPUs (AMD EPYC).", "Our DFT code, r²SCAN single point with band energies (6 atoms, 120 k-points, bands at 35 k-points): 13 s on 4 vCPUs (AMD EPYC).", "Our DFT code, HSE06 single point with band energies (6 atoms, 80 k-points, bands at 4 k-points): 2.6 min on 16 vCPUs (AMD EPYC).", "Our DFT code, r²SCAN single point with band energies (6 atoms, 96 k-points, bands at 4 k-points): 10 s on 4 vCPUs (AMD EPYC).", "Our DFT code, r²SCAN DFPT Γ-point phonons, permittivity and Born charges with their ground state (6 atoms, 120 k-points, 605-point k-mesh for the density and further k-points of its own for the field's response): 52 s on 16 vCPUs (AMD EPYC).", "pydefect, finite-size charge corrections, 9 runs: 2 to 3 s each on 4 vCPUs (AMD EPYC), summing to 19 s.", "Its runs, timed or not, include those on the perfect crystal, and any on an element, but not those behind its hull of competing phases."]}}